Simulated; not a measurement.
{"film": "Al3Ta", "face": "Al₃Ta(110)", "precursor": "Ta((CH3)3CN)(N(CH3)2)3", "co_reactants": ["Al(CH3)3", "H2"], "about": "A calculated cycle of thermal atomic layer deposition (ALD), in growth on one face of the film itself, so it says nothing of nucleation on another material. Its values are calculated, and use a measurement only where they say so. The precursor and the process may never have been tried, and volatility wasn't calculated. * marks an adsorbed species, (g) a gas and (s) a solid. Formulas show which atoms are joined, and no multiple bonds.", "caveat": "In rev-vdW-DF2's tests of this slab with Cl, CO and an adatom, a finer k-mesh than the energies' moved an energy of adsorption by up to 0.01 eV (0.7%), a wider cell (where the site was the same) by 0.01 eV (0.6%), and more held layers by 0.04 eV (2.3%), where the percentages are of those energies' mean size.", "series": ["Thermal ALD on Al₃Ta(110) with Al(CH3)3 and then H2, in which the metal's precursor changes", "Thermal ALD on Al₃Ta(110) from Ta((CH3)3CN)(N(CH3)2)3, in which the co-reactant changes", "Thermal ALD from Ta((CH3)3CN)(N(CH3)2)3 and Al(CH3)3 and then H2, in which the film or its face changes"], "conditions": "Ta((CH3)3CN)(N(CH3)2)3 at 10 Pa for 2 s, then Al(CH3)3 at 100 Pa for 10 s, then H2 at 100 Pa for 10 s, each followed by 5 s in vacuum. Single Al(CH3)3 units are in equilibrium with larger molecules, which are taken to land as such units with no barrier.", "method": {"slab": "The slab was cut from the crystal at rev-vdW-DF2's lattice (a = 3.846, c = 8.550 Å), and is 8.1 Å thick, with its lowest 57% of atoms held and Al outermost. In rev-vdW-DF2 it had the lowest surface energy of 23 endings of 9 low-index faces that aren't polar, each in its smallest cell, at chemical potentials midway between those of the film's equilibria with its two neighbouring solids.", "dft": "Plane-wave PAW DFT in our DFT code. Each adsorbed fragment and each step was calculated alone on a slab about 11 to 14 Å wide. Learned potentials proposed poses and paths, and rev-vdW-DF2 gave the structures and the adsorbates' harmonic vibrations. r²SCAN+rVV10, optB88-vdW and RPBE are single points on those. optB88-vdW is close kin to rev-vdW-DF2, so their agreement shows little. RPBE has no dispersion, and can leave a molecule unbound on those structures, which acts as a false barrier to its landing, so its kinetics means little for bulky precursors.", "network": "The steps were listed by rule: the loss of each ligand, the scissions of small fragments, chosen transfers of H and of ligands, and the ways to volatile products. A step outside that list may be faster. A metal complex or silane that any of our cycles doses is taken only in the pose in which it lands, even where a step makes it on the face. Some have a form that is lower by 0.2 to about 2 eV, so such a step can be far too slow. A larger ligand breaks down only by the one or two routes that a rough search with the learned potential PET-MAD found easiest, and takes H in one order. That choice matters: for one Ru precursor, adding other cycles' carbon fragments cut the growth 7 to 600 times, and the precursor's own deposition thousands of times. The co-reactant by itself runs on all this cycle's steps, which depend on the precursor's ligands, so its own deposit, and whether growth counts as self-limited, can differ greatly between cycles on one face.", "rates": "Harmonic transition-state theory, on the adsorbates' own modes less a saddle's lowest, with those under 50 cm⁻¹ raised to that, and ideal gases with their full entropy. There's no tunnelling, and equivalent paths count once. Diffusion and a molecule's landing in its adsorbed state are assumed to have no barrier. An atom joins or leaves a solid, with no barrier, as a bare adatom. On a flat face a lone one usually lies well above the solid, so the last ligand may leave more easily at a real step or island. A metal atom can also do so with one of the face's O, as at a kink, and in a further run with one halogen. Either can give etching, which may or may not be real. Where DFT's layers of a compound film's own elements, or of Al or Zn, gather into islands, atoms also pass straight between those and the solids, which can speed etching as well as growth, though a step's values are a lone adatom's. Other atoms first have to leave theirs.", "simulation": "Our own mean-field rate equations, with 15 sites a nm² and nothing fitted to measurements, ran from the clean face for up to 100 cycles. Residues can go on building up for thousands, so even a growth that isn't marked as still changing may later fall, or stop. By-products never return, one with a metal, Si or B but no C or H leaves no faster than its vapour pressure in that functional allows (where it isn't also a reactant, and the calculated solids and 100 Pa of O2 can make it up; RPBE's is often many powers of ten above the others', and can give false etching), and the face keeps its structure. In a cycle, residues stay on top and block the face, and a solid that their chemical potentials favour is only noted. The precursor was also run by itself, on the steps that all its cycles on this face share, and once more with its metal's carbides, nitrides, oxides and phosphides free to grow and one atomic layer of the film within reach. Any carbon of its own can also become graphite, with no barrier, in a third such run, and in no other. In those three its own O, and its N except on a nitride, are crowded as its other fragments are. No other solid has a surface of its own, so the model can miss the growth of an oxide that ends a real window. The cycles ended sooner only where they repeated exactly, or were very slow to integrate. Any others are marked as still changing if their deposit varied by over 5% plus 0.005 atoms a nm² in the last 30, unless they swing. A swing's mean can depend on the time steps. The metal and each calculated compound of the film's two elements can grow, with no barrier to nucleation or to mixing, though a bare metal atom reaches a compound only through its pure solid, and one atomic layer of the earlier film can react in each cycle, or in the whole of a reactant's run by itself. Many windows rest on that depth. Bare foreign adatoms that are under 1e-20 a site name no solid, unless the face also holds islands of them, or bare carbon chains.", "crowding": "A fragment's binding weakens as in DFT's layers of it, or of one with the same two or more atoms other than H, and steeply beyond the densest, which a small cell can make too sharp for a large ligand. Any other, and NH3, is raised by the layer's spreading pressure times its van der Waals footprint, and if it's volatile by at most its binding. Any attraction in DFT's layers is left out, unless single atoms gather into islands. A gas with a calculated vapour pressure counts as volatile above 1e-4 Pa, a sharp switch that can itself start or stop the growth. Only this cycle's own layers lend their curves, so another cycle on this face may crowd the same fragment differently. A molecule that may lie on top of the layer takes almost no room, so one that evaporates slowly can pile up past a layer. A metal complex's saddle is raised as its reactants are, and any other by the mean of its two sides. There are no hydrogen bonds between unlike species, so NH3 and H2O are hindered too much. In 5678 of our rev-vdW-DF2 calculations of a fragment or a saddle in a layer of another, made after this rule was chosen, the mean rise was 0.52 eV, and 0.80 eV by this rule, whose mean error was 0.50 eV (77% of the rises' mean size). 40% of those layers were of O, CO, Cl or F, and 75% on pure metals. A full layer can jam, since a step's products need their whole size in it, which can give a false lack of growth. Growth can be very sensitive to those sizes: making one residue 7% smaller cut one cycle's a hundredfold, and giving fragments that differ only in H their own sizes, in place of one, moved some onsets by over 200 K, in several functionals alike. The model also assumes that H crowds only H, that bare metal atoms crowd only each other, that a co-reactant's own O, N, halogen, Si, B, Al or Zn species crowd only each other (but for O beside a halide or oxide precursor), and that all the rest crowd each other. In DFT's layers those groups do crowd each other. The assumption stands in for a real layer's defects and for reactions on top of it, so the groups' amounts can add up to more than a real face holds. One further run has a single group. Where a layer was calculated in two cells, and its lone fragment binds more strongly in the wider one than in the narrower, that gain is left out, as is any smaller repulsion."}, "checks_against_measurements": ["This model missed our pass mark against published processes (70% of each outcome right, and temperatures within 50 K, better than guessing their median and 75% in order). So did an earlier version, whose cases guided its changes. It ran at its own doses, on flat faces, and is fitted to no case, but wasn't built blind to any. Growth counted, self-limited or not, at any temperature that the paper tried, unless one foreign solid stayed favoured. The figures are rev-vdW-DF2's. Its new cases are too few for a pass. Of 6 processes that grew the metal, it grew it in 3, but all of those are just old cases with one more dose. In 6 that grew an oxide or a nitride, it grew no metal, but nothing else either. For 7 precursors, its temperatures of decomposition were a mean 219 K from the published ones (42% of the absolute temperature; +162 K with its sign), or 120 K (23%; +40 K) if their carbon can become graphite, against 85 K for guessing their median. Many of the published ones are only upper bounds, and one is disputed. On the old cases, which are no test of the changes, it grew the metal in 19 of the 24 that did (RPBE in 4, and rev-vdW-DF2 in 2 if every adsorbate crowds every other), and wrongly in 3 of the 11 that didn't. It was off by 78 K (16%; +58 K) in 18 lowest reported temperatures of growth, against 47 K for guessing, and by 267 K (50%; +255 K) in 8 of decomposition, or 126 K (24%; +37 K) with graphite, against 86 K. Temperatures outside 50 to 650 °C count as those ends, and without graphite 9 of the 15 precursors didn't decompose below 650 °C. Most of the processes that grew the metal burn the ligands of Ru, Rh or Ir, and none confirms the model's growth from a chloride, or of a silicide or an aluminide.", "Against the tabulated enthalpies of 26 whole reactions of 12 precursors (halides, carbonyls and RuO₄), for each molecule of precursor, the mean absolute error was 1.57 eV (47% of the mean size) in rev-vdW-DF2, 1.59 (47%) in r²SCAN+rVV10, 1.94 (57%) in optB88-vdW and 1.76 (52%) in RPBE. Every one was too far uphill in every method, so the methods' spread doesn't show this error. VASP repeated three of them in all but RPBE, and was a further 0.05 to 0.36 eV uphill (2% to 13% of the error). In rev-vdW-DF2, 93 differences between them of over 0.3 eV (5.1 on average) were 15% off, and 95% had the right sign. So rev-vdW-DF2 missed our pass mark (0.5 eV and 15%). For 3 that burn two precursors' ligands, the mean absolute error was 5.53 eV (8.9% of the mean size) in rev-vdW-DF2, 4.46 (7.1%) in r²SCAN+rVV10, 5.67 (9.1%) in optB88-vdW and 4.88 (7.8%) in RPBE. So rev-vdW-DF2 missed our pass mark (the same).", "Against 15 barriers of small molecules on Ru, Rh, Ir and NiAl, derived from measurements (three are those of functionals that match molecular beams, one of them RPBE), the mean absolute error was 0.41 eV (46% of the mean size) in rev-vdW-DF2, 0.50 (55%) in r²SCAN+rVV10, 0.35 (39%) in optB88-vdW and 0.16 (18%) in RPBE. On average rev-vdW-DF2 put the 7 from the gas 0.56 eV (77%) too low, the 5 splittings on the surface 0.29 eV (31%) too low and the 3 recombinations 0.28 eV (22%) too high. In rev-vdW-DF2, 29 differences between them of over 0.2 eV (0.87 on average) were 58% off, and 86% had the right sign. So rev-vdW-DF2 missed our pass mark (0.2 eV and 25%, with differences under 50% off and 85% right in sign). RPBE met it. Trends between faces are barely tested. No measured case had a halogen, a precursor or a large ligand, or was on Mo or a silicide.", "Against 9 binding energies of H, O and small molecules on Ru, Rh and Ir, derived from measurements, the mean absolute error was 0.33 eV (29% of the mean size) in rev-vdW-DF2, 0.49 (43%) in r²SCAN+rVV10, 0.33 (29%) in optB88-vdW and 0.29 (25%) in RPBE. In rev-vdW-DF2, all of them were too strong. RPBE's error is mostly that of NH₃ and two alkanes, which it binds too weakly or not at all. In rev-vdW-DF2, 7 differences between them of over 0.2 eV (0.61 on average) were 25% off, and 100% had the right sign. So rev-vdW-DF2 missed our pass mark (0.2 eV and 25%, with differences under 50% off and 85% right in sign). Trends between faces are barely tested. No measured case had a halogen, a precursor or a large ligand, or was on Mo or a compound."], "this_network": {"fragments": 90, "steps": {"with a saddle": 133, "with no saddle on their lowest proposed path": 4}, "layers": 16}, "how_steps_are_given": "Each functional's list is the reaction energy and the barrier (electronic, in eV), and log10 of the rate constant per second at 200, 300 and 400 °C. All are for the bare face, and count from reactants that lie apart, so crowding changes them. A rate is the constant times each reactant's coverage, and a landing's is for one site at its dose's pressure. The bonds and the prefactor are rev-vdW-DF2's, and the prefactor goes with the electronic barrier at 300 °C. The lists of fastest steps rank only scissions, chosen transfers and desorption, and not additions or most other reverse steps, which may be faster.", "cycle": {"simulation": "rev-vdW-DF2's at 400 °C", "outcome": "the cycles deposit an excess of the co-reactant's metal, with solid C favoured; the co-reactant by itself, from the clean face, goes on depositing its own metal", "route": "A closed route for one unit of film, which doesn't run at any useful rate. It's pieced together from the commonest steps in any of that simulation's cycles, with a preference for taking up a co-reactant and for ordinary by-products. On balance this route takes up no H2.", "net": {"reaction": "Ta((CH3)3CN)(N(CH3)2)3(g) + 3 Al(CH3)3(g) → Al3Ta(s) + CH3C(CH2)CH3(g) + 3 CH3NCH2(g) + 5/4 C2H4(g) + HCN(g) + 3/2 H2(g) + 11/2 CH4(g)", "electronic energy, and free energy at 200, 300 and 400 °C with each gas at 1 bar, in eV": {"rev-vdW-DF2": [3.72, -2.16, -3.25, -4.33], "r²SCAN+rVV10": [4.15, -1.73, -2.82, -3.9], "optB88-vdW": [4.29, -1.59, -2.68, -3.76], "RPBE": [2.39, -3.49, -4.58, -5.66]}, "agreement": "The functionals agree on the sign at 300 °C, where they differ by up to 1.90 eV, or 57% of its mean size.", "by_other_methods": {"about": "Enthalpy at 298 K, partly from measurement. The gases and the solid's free atoms are in each method, in Gaussians, with rev-vdW-DF2's vibrations. The atoms condense by their elements' measured enthalpies of sublimation (CRC Handbook, 2000), and a compound forms from its elements in rev-vdW-DF2. It has no spin–orbit coupling, whose lowering of a heavy atom would put deposition further downhill. No rate or simulation uses it. Against the tabulated enthalpies of 12 reductions of gaseous halides and oxides by H₂, the mean absolute error was 0.46 eV (20% of the mean size) in ωB97M-V, 0.55 (23%) in ωB97M(2) and 0.35 (15%) in CCSD(T). So ωB97M-V missed our pass mark (0.5 eV and 15%). On the 26 reactions by which the slabs' methods were checked, the mean absolute error was 0.72 eV (21% of the mean size) in ωB97M-V, 0.85 (25%) in ωB97M(2) and 0.32 (9.4%) in CCSD(T). On the 3 that burn ligands, the mean absolute error was 1.68 eV (2.7% of the mean size) in ωB97M-V, 1.68 (2.7%) in ωB97M(2) and 0.32 (2.1%) in CCSD(T) (on the 1 that gave a value). No scored case had Rh or Ir.", "enthalpy_at_25_°C_eV": {"CCSD(T)": 3.3, "ωB97M-V": 3.46, "ωB97M(2)": 3.88}}}, "doses": [{"dose": "Ta((CH3)3CN)(N(CH3)2)3", "sum": "Ta((CH3)3CN)(N(CH3)2)3(g) + 3 Al* → Al3Ta(s) + CH3C(CH2)CH3(g) + 3 CH3NCH2(g) + 3/2 H2(g) + NH*", "steps": [{"step": "Ta((CH3)3CN)(N(CH3)2)3(g) → Ta((CH3)3CN)(N(CH3)2)3*", "rev-vdW-DF2": [-2.58, 0.0, 3.6, 3.6, 3.5], "r²SCAN+rVV10": [-2.8, 0.0, 3.6, 3.6, 3.5], "optB88-vdW": [-2.7, 0.0, 3.6, 3.6, 3.5], "RPBE": [0.32, 0.32, -10.9, -10.1, -9.5]}, {"step": "Ta((CH3)3CN)(N(CH3)2)3* → Ta((CH3)3CN)(N(CH3)2)2* + N(CH3)2*", "rev-vdW-DF2": [-0.67, 0.63, 7.3, 8.5, 9.3], "r²SCAN+rVV10": [-0.63, 0.68, 6.8, 8.0, 8.9], "optB88-vdW": [-0.63, 0.63, 7.4, 8.5, 9.3], "RPBE": [-1.12, 0.45, 9.3, 10.1, 10.7], "bonds_at_the_saddle": "Ta–N 3.28 Å", "log10_prefactor": 14.0}, {"step": "Ta((CH3)3CN)(N(CH3)2)2* → Ta((CH3)3CN)(N(CH3)2)* + N(CH3)2*", "rev-vdW-DF2": [-0.33, 0.68, 6.2, 7.5, 8.3], "r²SCAN+rVV10": [-0.29, 0.75, 5.5, 6.8, 7.8], "optB88-vdW": [-0.33, 0.63, 6.7, 7.9, 8.6], "RPBE": [-0.49, 0.74, 5.5, 6.9, 7.8], "bonds_at_the_saddle": "Ta–N 3.29 Å", "log10_prefactor": 13.4}, {"step": "Ta((CH3)3CN)(N(CH3)2)* → Ta(N(CH3)2)* + (CH3)3CN*", "rev-vdW-DF2": [1.04, 1.75, -5.2, -2.0, 0.2], "r²SCAN+rVV10": [1.07, 1.89, -6.7, -3.3, -0.8], "optB88-vdW": [1.01, 1.72, -4.9, -1.8, 0.4], "RPBE": [0.87, 1.73, -5.0, -1.9, 0.4], "bonds_at_the_saddle": "Ta–N 3.40 Å", "log10_prefactor": 13.3}, {"step": "(CH3)3CN* → CH3C(CH2)(CH3)N* + H*", "rev-vdW-DF2": [0.88, 1.87, -5.8, -2.6, -0.4], "r²SCAN+rVV10": [1.02, 1.98, -6.9, -3.5, -1.1], "optB88-vdW": [0.87, 1.96, -6.7, -3.4, -1.0], "RPBE": [0.98, 2.02, -7.4, -3.9, -1.5], "bonds_at_the_saddle": "C–H 1.55 Å", "log10_prefactor": 13.9}, {"step": "CH3C(CH2)(CH3)N* → CH3C(CH2)CH3* + N*", "rev-vdW-DF2": [0.37, 0.74, 6.1, 7.4, 8.4], "r²SCAN+rVV10": [0.37, 0.79, 5.5, 7.0, 8.0], "optB88-vdW": [0.3, 0.69, 6.6, 7.8, 8.7], "RPBE": [0.03, 0.6, 7.5, 8.6, 9.4], "bonds_at_the_saddle": "C–N 2.31 Å", "log10_prefactor": 13.9}, {"step": "CH3C(CH2)CH3* → CH3C(CH2)CH3(g)", "rev-vdW-DF2": [0.55, 0.55, 10.7, 11.5, 12.1], "r²SCAN+rVV10": [0.59, 0.59, 10.3, 11.2, 11.8], "optB88-vdW": [0.6, 0.6, 10.1, 11.1, 11.7], "RPBE": [-0.1, 0.0, 13.0, 13.1, 13.1], "log10_prefactor": 16.4}, {"step": "Ta(N(CH3)2)* → Ta* + N(CH3)2*", "note": "Its lowest proposed path had no saddle. Any further barrier is the height of a pose on that path over the lowest one.", "rev-vdW-DF2": [0.35, 6.3, 7.4, 8.2], "r²SCAN+rVV10": [0.59, 0.75, 4.1, 5.5, 6.6], "optB88-vdW": [0.34, 6.4, 7.4, 8.2], "RPBE": [0.72, 1.01, 1.3, 3.2, 4.6], "log10_prefactor": 12.2}, {"step": "N(CH3)2* → CH3NCH2* + H*", "times": "3", "rev-vdW-DF2": [0.98, 1.4, 0.0, 2.3, 4.0], "r²SCAN+rVV10": [1.06, 1.51, -1.3, 1.3, 3.1], "optB88-vdW": [0.98, 1.36, 0.3, 2.6, 4.2], "RPBE": [1.18, 1.33, 0.6, 2.9, 4.5], "bonds_at_the_saddle": "C–H 1.99 Å", "log10_prefactor": 14.6}, {"step": "CH3NCH2* → CH3NCH2(g)", "times": "3", "rev-vdW-DF2": [1.58, 1.58, 1.8, 4.6, 6.5], "r²SCAN+rVV10": [1.65, 1.65, 1.0, 4.0, 6.0], "optB88-vdW": [1.6, 1.6, 1.6, 4.4, 6.4], "RPBE": [0.66, 0.66, 11.6, 12.7, 13.1], "log10_prefactor": 18.5}, {"step": "2 H* → H2*", "times": "3/2", "rev-vdW-DF2": [-0.18, 0.82, 4.8, 6.3, 7.4], "r²SCAN+rVV10": [-0.15, 0.85, 4.4, 6.0, 7.1], "optB88-vdW": [-0.17, 0.86, 4.4, 5.9, 7.1], "RPBE": [-0.28, 0.8, 5.0, 6.5, 7.5], "bonds_at_the_saddle": "H–H 1.22 Å", "log10_prefactor": 13.5}, {"step": "H2* → H2(g)", "times": "3/2", "rev-vdW-DF2": [0.06, 0.06, 11.6, 11.5, 11.5], "r²SCAN+rVV10": [0.05, 0.05, 11.6, 11.5, 11.5], "optB88-vdW": [0.07, 0.07, 11.5, 11.4, 11.4], "RPBE": [-0.01, 0.0, 12.3, 12.1, 12.0], "log10_prefactor": 12.0}, {"step": "H* + N* → NH*", "rev-vdW-DF2": [-0.96, 0.71, 6.0, 7.4, 8.3], "r²SCAN+rVV10": [-1.1, 0.72, 6.0, 7.3, 8.2], "optB88-vdW": [-0.91, 0.8, 5.2, 6.6, 7.7], "RPBE": [-0.99, 0.72, 6.0, 7.3, 8.2], "bonds_at_the_saddle": "N–H 1.66 Å", "log10_prefactor": 13.6}, {"step": "Ta* → Ta(s)", "reaction_energy_eV": {"rev-vdW-DF2": -2.2, "r²SCAN+rVV10": -2.41, "optB88-vdW": -2.14, "RPBE": -2.03}}, {"step": "1/3 Ta(s) + Al* → 1/3 Al3Ta(s)", "times": "3", "reaction_energy_eV": {"rev-vdW-DF2": -0.67, "r²SCAN+rVV10": -0.83, "optB88-vdW": -0.65, "RPBE": -0.67}}]}, {"dose": "Al(CH3)3", "sum": "3 Al(CH3)3(g) + NH* → 3 Al* + 5/4 C2H4(g) + HCN(g) + 11/2 CH4(g)", "steps": [{"step": "Al(CH3)3(g) → Al(CH3)3*", "times": "3", "rev-vdW-DF2": [-1.18, 0.0, 5.0, 4.9, 4.9], "r²SCAN+rVV10": [-1.39, 0.0, 5.0, 4.9, 4.9], "optB88-vdW": [-1.12, 0.0, 5.0, 4.9, 4.9], "RPBE": [-0.26, 0.0, 1.8, 1.5, 1.3]}, {"step": "Al(CH3)3* → Al(CH3)2* + CH3*", "times": "3", "rev-vdW-DF2": [0.18, 0.31, 9.4, 10.0, 10.4], "r²SCAN+rVV10": [0.34, 0.38, 8.7, 9.4, 9.8], "optB88-vdW": [0.12, 0.29, 9.6, 10.2, 10.5], "RPBE": [0.01, 0.27, 9.8, 10.3, 10.7], "bonds_at_the_saddle": "Al–C 3.39 Å", "log10_prefactor": 12.7}, {"step": "Al(CH3)2* → Al(CH3)* + CH3*", "times": "3", "note": "Its lowest proposed path had no saddle. Any further barrier is the height of a pose on that path over the lowest one.", "rev-vdW-DF2": [0.3, 0.3, 11.1, 11.7, 12.2], "r²SCAN+rVV10": [0.37, 0.37, 10.3, 11.1, 11.7], "optB88-vdW": [0.3, 0.3, 11.0, 11.7, 12.1], "RPBE": [0.17, 0.17, 12.4, 12.7, 12.9], "log10_prefactor": 14.3}, {"step": "Al(CH3)* → Al* + CH3*", "times": "3", "rev-vdW-DF2": [-0.06, 0.55, 6.1, 7.0, 7.7], "r²SCAN+rVV10": [0.07, 0.65, 5.0, 6.2, 7.0], "optB88-vdW": [-0.09, 0.56, 6.0, 7.0, 7.7], "RPBE": [-0.04, 0.62, 5.3, 6.4, 7.2], "bonds_at_the_saddle": "Al–C 2.16 Å", "log10_prefactor": 11.9}, {"step": "CH3* → CH2* + H*", "times": "7/2", "rev-vdW-DF2": [0.58, 1.52, -2.6, 0.0, 1.8], "r²SCAN+rVV10": [0.62, 1.48, -2.1, 0.3, 2.1], "optB88-vdW": [0.56, 1.65, -4.0, -1.2, 0.8], "RPBE": [0.72, 1.81, -5.6, -2.6, -0.4], "bonds_at_the_saddle": "C–H 1.67 Å", "log10_prefactor": 13.3}, {"step": "CH2* → CH* + H*", "times": "7/2", "rev-vdW-DF2": [0.64, 0.91, 4.9, 6.4, 7.4], "r²SCAN+rVV10": [0.69, 0.93, 4.8, 6.3, 7.4], "optB88-vdW": [0.64, 0.97, 4.3, 5.9, 7.0], "RPBE": [0.8, 1.09, 3.0, 4.8, 6.1], "bonds_at_the_saddle": "C–H 1.81 Å", "log10_prefactor": 14.4}, {"step": "2 CH* → C2H2*", "times": "5/4", "rev-vdW-DF2": [-0.13, 0.72, 5.7, 7.0, 7.9], "r²SCAN+rVV10": [-0.2, 0.7, 5.9, 7.2, 8.1], "optB88-vdW": [-0.04, 0.8, 4.8, 6.3, 7.3], "RPBE": [-0.25, 0.72, 5.7, 7.0, 8.0], "bonds_at_the_saddle": "C–C 2.04 Å", "log10_prefactor": 13.3}, {"step": "NH* → H* + N*", "rev-vdW-DF2": [0.96, 1.68, -2.8, 0.1, 2.1], "r²SCAN+rVV10": [1.1, 1.82, -4.3, -1.2, 1.0], "optB88-vdW": [0.91, 1.71, -3.0, -0.2, 1.9], "RPBE": [0.99, 1.71, -3.1, -0.2, 1.8], "bonds_at_the_saddle": "N–H 1.66 Å", "log10_prefactor": 14.9}, {"step": "C2H2* + H* → CH2CH*", "times": "5/4", "rev-vdW-DF2": [-0.57, 0.4, 8.8, 9.6, 10.1], "r²SCAN+rVV10": [-0.63, 0.39, 8.9, 9.6, 10.1], "optB88-vdW": [-0.59, 0.47, 8.1, 9.0, 9.6], "RPBE": [-0.79, 0.44, 8.3, 9.2, 9.7], "bonds_at_the_saddle": "C–H 1.62 Å", "log10_prefactor": 13.1}, {"step": "CH2CH* + H* → C2H4*", "times": "5/4", "rev-vdW-DF2": [0.43, 8.1, 8.9, 9.4], "r²SCAN+rVV10": [-0.49, 0.44, 8.0, 8.8, 9.3], "optB88-vdW": [-0.56, 0.48, 7.5, 8.4, 9.0], "RPBE": [-0.6, 6.9, 7.9, 8.6], "bonds_at_the_saddle": "C–H 1.53 Å", "log10_prefactor": 12.6}, {"step": "C2H4* → C2H4(g)", "times": "5/4", "rev-vdW-DF2": [0.63, 0.63, 10.1, 11.2, 11.9], "r²SCAN+rVV10": [0.6, 0.6, 10.4, 11.4, 12.1], "optB88-vdW": [0.68, 0.68, 9.6, 10.7, 11.5], "RPBE": [0.16, 0.16, 13.0, 13.1, 13.1], "log10_prefactor": 16.7}, {"step": "CH3* + H* → CH4*", "times": "11/2", "rev-vdW-DF2": [-0.53, 1.15, 0.7, 2.9, 4.4], "r²SCAN+rVV10": [-0.6, 1.15, 0.7, 2.9, 4.4], "optB88-vdW": [-0.49, 1.23, -0.1, 2.2, 3.8], "RPBE": [-0.67, 1.16, 0.6, 2.8, 4.3], "bonds_at_the_saddle": "C–H 1.61 Å", "log10_prefactor": 13.0}, {"step": "CH4* → CH4(g)", "times": "11/2", "rev-vdW-DF2": [0.13, 0.13, 11.4, 11.4, 11.5], "r²SCAN+rVV10": [0.14, 0.14, 11.4, 11.4, 11.4], "optB88-vdW": [0.17, 0.17, 11.1, 11.2, 11.2], "RPBE": [-0.05, 0.0, 13.0, 13.0, 12.8], "log10_prefactor": 12.6}, {"step": "CH* + N* → HCN*", "rev-vdW-DF2": [0.46, 1.07, 2.0, 4.0, 5.3], "r²SCAN+rVV10": [0.45, 1.1, 1.6, 3.7, 5.1], "optB88-vdW": [0.59, 1.15, 1.1, 3.2, 4.7], "RPBE": [0.39, 1.04, 2.3, 4.2, 5.5], "bonds_at_the_saddle": "C–N 1.94 Å", "log10_prefactor": 13.3}, {"step": "HCN* → HCN(g)", "rev-vdW-DF2": [1.33, 1.33, 3.3, 5.7, 7.4], "r²SCAN+rVV10": [1.38, 1.38, 2.8, 5.3, 7.0], "optB88-vdW": [1.31, 1.31, 3.5, 5.9, 7.6], "RPBE": [0.58, 0.58, 11.3, 12.3, 13.0], "log10_prefactor": 17.4}]}]}, "competing_reactions": {"fastest_steps_of_each_reactant_and_ligand": {"Ta((CH3)3CN)(N(CH3)2)3*": [{"step": "Ta((CH3)3CN)(N(CH3)2)3* → Ta((CH3)3CN)(N(CH3)2)2* + N(CH3)2*", "values": "as above"}, {"step": "Ta((CH3)3CN)(N(CH3)2)3* + H* → Ta((CH3)3CN)(N(CH3)2)2* + HN(CH3)2*", "rev-vdW-DF2": [-0.64, 1.13, 3.0, 5.0, 6.5], "r²SCAN+rVV10": [-0.68, 1.23, 1.9, 4.1, 5.7], "optB88-vdW": [-0.53, 1.23, 2.0, 4.2, 5.7], "RPBE": [-1.23, 0.98, 4.6, 6.3, 7.6], "bonds_at_the_saddle": "Ta–N 3.77 Å, N–H 1.53 Å", "log10_prefactor": 14.9}, {"step": "Ta((CH3)3CN)(N(CH3)2)3* → Ta((CH3)3CN)(CH3NCH2)(N(CH3)2)2* + H*", "rev-vdW-DF2": [0.06, 1.22, 0.9, 3.0, 4.4], "r²SCAN+rVV10": [0.1, 1.35, -0.5, 1.8, 3.4], "optB88-vdW": [0.06, 1.22, 1.0, 3.0, 4.5], "RPBE": [0.14, 1.3, 0.1, 2.2, 3.8], "bonds_at_the_saddle": "C–H 2.02 Å", "log10_prefactor": 13.7}, {"step": "Ta((CH3)3CN)(N(CH3)2)3* → Ta((CH3)3CN)(N(CH3)2)3(g)", "rev-vdW-DF2": [2.58, 2.58, -3.4, 1.2, 4.4], "r²SCAN+rVV10": [2.8, 2.8, -5.8, -0.8, 2.7], "optB88-vdW": [2.7, 2.7, -4.6, 0.2, 3.5], "RPBE": [-0.32, 0.0, 13.0, 13.1, 13.1], "log10_prefactor": 23.9}], "Al(CH3)3*": [{"step": "Al(CH3)3* → Al(CH3)2* + CH3*", "values": "as above"}, {"step": "Al(CH3)3* → Al(CH3)3(g)", "rev-vdW-DF2": [1.18, 1.18, 6.5, 8.5, 9.9], "r²SCAN+rVV10": [1.39, 1.39, 4.2, 6.6, 8.3], "optB88-vdW": [1.12, 1.12, 7.0, 9.0, 10.3], "RPBE": [0.26, 0.26, 13.0, 13.1, 13.1], "log10_prefactor": 18.8}], "H2*": [{"step": "H2* → H2(g)", "values": "as above"}, {"step": "H2* → 2 H*", "rev-vdW-DF2": [0.18, 1.0, 0.3, 1.9, 3.0], "r²SCAN+rVV10": [0.15, 1.01, 0.1, 1.8, 3.0], "optB88-vdW": [0.17, 1.03, -0.1, 1.6, 2.8], "RPBE": [0.28, 1.08, -0.6, 1.2, 2.5], "bonds_at_the_saddle": "H–H 1.22 Å", "log10_prefactor": 10.7}], "(CH3)3CN*": [{"step": "(CH3)3CN* → CH3C(CH2)(CH3)N* + H*", "values": "as above"}], "N(CH3)2*": [{"step": "N(CH3)2* → CH3NCH2* + H*", "values": "as above"}], "CH3*": [{"step": "CH3* → CH2* + H*", "values": "as above"}, {"step": "CH3* → CH3(g)", "rev-vdW-DF2": [2.13, 2.13, -6.2, -2.5, 0.1], "r²SCAN+rVV10": [1.94, 1.94, -4.2, -0.8, 1.5], "optB88-vdW": [2.14, 2.14, -6.3, -2.6, 0.0], "RPBE": [1.8, 1.8, -2.7, 0.4, 2.6], "log10_prefactor": 16.2}]}, "the_precursor_alone": {"about": "One dose and purge of the precursor on the clean face at 400 °C, in rev-vdW-DF2's simulation.", "gases_given_off_less_taken_up_per_nm2": {"CH3NCH2(g)": 9.3, "H2(g)": 5.9, "Ta((CH3)3CN)(N(CH3)2)3(g)": -3.2, "CH3C(CH2)CH3(g)": 2.8, "HN(CH3)2(g)": 0.23, "HCN(g)": 0.13, "CH3(g)": 0.064}, "left_on_each_nm2": {"N*": 1.8, "NH*": 1.1, "(CH3)3CN*": 0.27, "Al*": 0.24, "CCC*": 0.077, "Ta(CH3C(CH2)(CH3)N)*": 0.066}, "one_of_its_routes": "1/5 Al3Ta(s) + Ta((CH3)3CN)(N(CH3)2)3(g) → 3/5 Ta2Al(s) + CH3C(CH2)CH3(g) + 3 CH3NCH2(g) + 2 H2(g) + N*", "steps": [{"step": "Ta((CH3)3CN)(N(CH3)2)3(g) → Ta((CH3)3CN)(N(CH3)2)3*", "values": "as above"}, {"step": "Ta((CH3)3CN)(N(CH3)2)3* → Ta((CH3)3CN)(N(CH3)2)2* + N(CH3)2*", "values": "as above"}, {"step": "Ta((CH3)3CN)(N(CH3)2)2* → Ta((CH3)3CN)(N(CH3)2)* + N(CH3)2*", "values": "as above"}, {"step": "Ta((CH3)3CN)(N(CH3)2)* → Ta(N(CH3)2)* + (CH3)3CN*", "values": "as above"}, {"step": "(CH3)3CN* → CH3C(CH2)(CH3)N* + H*", "values": "as above"}, {"step": "CH3C(CH2)(CH3)N* → CH3C(CH2)CH3* + N*", "values": "as above"}, {"step": "CH3C(CH2)CH3* → CH3C(CH2)CH3(g)", "values": "as above"}, {"step": "Ta(N(CH3)2)* → Ta* + N(CH3)2*", "values": "as above"}, {"step": "N(CH3)2* → CH3NCH2* + H*", "times": "3", "values": "as above"}, {"step": "CH3NCH2* → CH3NCH2(g)", "times": "3", "values": "as above"}, {"step": "2 H* → H2*", "times": "2", "values": "as above"}, {"step": "H2* → H2(g)", "times": "2", "values": "as above"}, {"step": "Ta* → Ta(s)", "values": "as above"}, {"step": "2/5 Al3Ta(s) → 1/5 Ta2Al(s) + Al*", "times": "1/2", "reaction_energy_eV": {"rev-vdW-DF2": 0.61, "r²SCAN+rVV10": 0.75, "optB88-vdW": 0.59}}, {"step": "2 Ta(s) + Al* → Ta2Al(s)", "times": "1/2", "reaction_energy_eV": {"rev-vdW-DF2": -0.96, "r²SCAN+rVV10": -1.23, "optB88-vdW": -0.92, "RPBE": -1.01}}]}, "by_thermodynamics": {"about": "Each reactant's most favourable overall reaction by itself or with the film, whatever its rate, among the calculated solids and this network's gases, by rev-vdW-DF2's free energy at 300 °C.", "Ta((CH3)3CN)(N(CH3)2)3": {"reaction": "48/13 Al3Ta(s) + Ta((CH3)3CN)(N(CH3)2)3(g) → 23/13 Al4C3(s) + 4 AlN(s) + 61/13 TaC(s) + 27/2 H2(g)", "electronic energy, and free energy at 200, 300 and 400 °C with each gas at 1 bar, in eV": {"rev-vdW-DF2": [-10.73, -20.19, -21.51, -22.87], "r²SCAN+rVV10": [-10.82, -20.27, -21.6, -22.96], "optB88-vdW": [-12.37, -21.82, -23.14, -24.5], "RPBE": [-5.32, -14.77, -16.09, -17.45]}, "agreement": "The functionals agree on the sign at 300 °C, where they differ by up to 7.05 eV, or 34% of its mean size."}, "Al(CH3)3": {"reaction": "9/13 Al3Ta(s) + Al(CH3)3(g) → 10/13 Al4C3(s) + 9/13 TaC(s) + 9/2 H2(g)", "electronic energy, and free energy at 200, 300 and 400 °C with each gas at 1 bar, in eV": {"rev-vdW-DF2": [-0.05, -2.27, -2.56, -2.87], "r²SCAN+rVV10": [0.1, -2.12, -2.41, -2.71], "optB88-vdW": [-0.29, -2.51, -2.8, -3.1], "RPBE": [1.38, -0.84, -1.13, -1.44]}, "agreement": "The functionals agree on the sign at 300 °C, where they differ by up to 1.67 eV, or 75% of its mean size."}, "H2": "none"}, "decomposition_in_the_gas": {"method": "Single points in Gaussian bases in our DFT code, on PBE0-D3(BJ) structures, for the single steps that a search with the learned potential OrbMol-v2 found likeliest. Saddles have transition-state theory's rates, and bonds that break without one a ceiling, from rejoining at every collision. The rates are for 10 Pa of the vapour in 100 Pa of N2, and are forward ones alone, so less is lost where the products rejoin. Surfaces, chains and routes of several steps aren't counted, and can be far faster. Against 5 measured rates of silanes' and aluminium alkyls' eliminations at high pressure, the rates were off by a mean factor of 18.1 in ωB97M-V, 19.8 in PBE0-D3(BJ) and 86.0 in r²SCAN-D4. As free-energy barriers, in ωB97M-V, 8 differences between them of over 0.2 eV (0.68 on average) were 29% off, and 100% had the right sign. So ωB97M-V missed our pass mark (tenfold, with differences under 50% off and 85% right in sign). No transition metal's rate was checked, nor the slowing at low pressure. These rates aren't in the simulation.", "Ta((CH3)3CN)(N(CH3)2)3": {"fastest_at_400_°C": "Ta((CH3)3CN)(N(CH3)2)3 → Ta((CH3)3CN)(CH3NCH2)(N(CH3)2) + HN(CH3)2", "log10 of a ceiling on the calculated channels' forward rate per second at 200, 300 and 400 °C": {"ωB97M-V": [-7.6, -3.8, -0.8], "PBE0-D3(BJ)": [-8.4, -4.2, -0.8], "r²SCAN-D4": [-7.3, -3.5, -0.3], "ωB97M(2)": [-7.4, -3.7, -0.9]}}, "Al(CH3)3": {"fastest_at_400_°C": "Al(CH3)3 → Al(CH3)2 + CH3", "log10 of a ceiling on the calculated channels' forward rate per second at 200, 300 and 400 °C": {"ωB97M-V": [-21.6, -14.8, -9.9], "PBE0-D3(BJ)": [-18.9, -12.6, -8.1], "r²SCAN-D4": [-17.6, -11.4, -7.1], "ωB97M(2)": [-21.1, -14.3, -9.6], "CCSD(T)": [-20.3, -13.7, -9.0]}}, "H2": {"fastest_at_400_°C": "H2 → 2 H", "log10 of a ceiling on the calculated channels' forward rate per second at 200, 300 and 400 °C": {"ωB97M-V": [-39.8, -31.6, -25.8], "PBE0-D3(BJ)": [-38.0, -30.1, -24.5], "r²SCAN-D4": [-39.4, -31.3, -25.6], "ωB97M(2)": [-39.8, -31.6, -25.8], "CCSD(T)": [-40.2, -31.9, -26.1]}}}}, "simulated_growth": {"about": "Simulated every 25 °C. Growth is the metal's atoms a nm² in the last cycle, and counts from 0.15. It's unlimited, as in chemical vapour deposition, if it's over 30 or if a dose of the precursor by itself still deposits over a quarter as much after 200 to 1,900 s of it, on the shared steps, which lack any traps or routes that this cycle's add. That deposit may then still be changing, by tenfold or more. What one reactant deposits otherwise is named at about that share, and etching is a net loss of the metal. Such rates assume an endless supply of gas. Self-limited growth needn't be saturated, since the cycle may clear the residues that stop a reactant by itself. A window is where growth is self-limited, the metal's share of the deposit is within 9 at.% of the film's, the precursor doesn't go on depositing with its residues, and no foreign solid is named. One is named only if it's favoured at the end of every dose (in unlimited growth, of the precursor's), among the elements and the incomplete set of compounds, nearly all binary, that were calculated. The face also has to hold over one atom a nm² of each of its foreign elements, even if only in whole ligands, so a solid may be favoured within a window too. Of several, the one that gains most for each of its atoms is named, though another may be more stable. All four functionals put every checked deposition from a halide, a carbonyl or RuO4 too far uphill, by about half of its enthalpy's mean size, so a lack of growth, or etching, may be false even where they agree.", "doubt": "Any metal from the precursor by itself grows at this compound face's rates, though it would soon cover the face, so such growth may be false. The precursor's carbon has no sink in the model's main runs, so any that stays shuts the face, and limits the growth by assumption. A lack of deposition by the precursor alone, or a window's upper end, is therefore no sign that it's stable. In the other limit, if its carbon can also become graphite with no barrier, which may be too easy, the precursor alone first goes on depositing at 350 °C in rev-vdW-DF2. Only bare C atoms and chains become graphite, so any other fragments can jam the face, and delay that by over 100 K.", "rev-vdW-DF2": {"outcomes": {"50 °C": "no growth of Al3Ta, with solid AlN favoured", "75 to 275 °C": "no growth of Al3Ta, with solid TaC favoured", "300 °C": "no growth of Al3Ta, with solid AlN favoured", "325 °C": "no growth of Al3Ta, with solid TaC favoured", "350 °C": "no growth of Al3Ta, with solid C favoured; the co-reactant by itself, from the clean face, goes on depositing its own metal; the precursor by itself deposits more if its residues can form TaN", "375 to 500 °C": "the cycles deposit an excess of the co-reactant's metal, with solid C favoured; the co-reactant by itself, from the clean face, goes on depositing its own metal", "550 to 575 °C": "the cycles deposit an excess of the co-reactant's metal, with solid C favoured; the co-reactant by itself, from the clean face, goes on depositing its own metal", "600 °C": "the cycles deposit an excess of the co-reactant's metal, with solid C favoured; the co-reactant by itself, from the clean face, goes on depositing its own metal; the precursor by itself deposits more if its residues can form TaN", "625 °C": "unlimited growth, off the film's composition, with solid TaC favoured; the co-reactant by itself, from the clean face, goes on depositing its own metal; the precursor by itself deposits more if its residues can form TaN", "650 °C": "unlimited growth, off the film's composition, with solid TaC favoured; the precursor by itself deposits more if its residues can form TaN"}, "°C": [100, 150, 200, 250, 300, 350, 400], "Ta in a cycle": [0, 0, 0, 0, 0, 0, 0], "Al in a cycle": [0, 0, -0.0085, 0.0059, 0.35, 3.6], "Ta from the precursor alone, with no sink for its carbon": [0, 0, 0, 0, 0.028, 0.1, 0.086], "the same if its residues can form solids": [0, 0, 0, 0, 0.029, 0.021], "Ta from the precursor alone, if its residues can form solids, and its carbon graphite, with no barrier": [0, 0, 0, 0, 0.029, 3.1], "atoms from Al(CH3)3 alone, in one dose after a long exposure of the clean face": [0, 0, -0.038, 0.0097, 0, 0.36, 3.6], "still_changing_in_the_last_cycle": "325 °C", "where_the_film_loses_almost_only_Al,_which_can't_last": "175 to 200 °C", "C left in broken ligands by its first dose": [0, 0.01, 0.36, 0.022, 0.036], "at_350_°C_where_the_cycles_give_no_growth": {"left_on_each_nm2": {"Al*": 17, "CCC*": 5.3}, "most_limiting_step": "The face is still slowly filling with C, of which the doses remove less than they bring."}}, "r²SCAN+rVV10": {"outcomes": {"50 °C": "no growth of Al3Ta", "75 to 175 °C": "no growth of Al3Ta, with solid TaC favoured", "200 to 250 °C": "no growth of Al3Ta, with solid AlN favoured", "275 to 300 °C": "no growth of Al3Ta, with solid AlN favoured; the co-reactant by itself, from the clean face, goes on depositing its own metal", "325 to 625 °C": "the cycles deposit an excess of the co-reactant's metal, with solid C favoured; the co-reactant by itself, from the clean face, goes on depositing its own metal", "650 °C": "the cycles deposit an excess of the co-reactant's metal, off the film's composition, with solid C favoured; the co-reactant by itself, from the clean face, goes on depositing its own metal; the precursor by itself deposits more if its residues can form TaC"}, "°C": [100, 150, 200, 250, 300, 350, 400], "Ta in a cycle": [0, 0, 0, 0, 0.0056, 0, 0], "Al in a cycle": [0, 0, 0, 0, 0.7, 8.7, 69], "Ta from the precursor alone, with no sink for its carbon": [0, 0, 0, 0, 0, 0.028, 0.018], "Ta from the precursor alone, if its residues can form solids, and its carbon graphite, with no barrier": [0, 0, 0, 0, 0], "atoms from Al(CH3)3 alone, in one dose after a long exposure of the clean face": [0, 0, -0.0064, 0.041, 0.77, 8.7, 69], "still_changing_in_the_last_cycle": "200, 250 to 300 and 475 °C", "C left in broken ligands by its first dose": [0, 0, 0.05, 0.028, 0.018], "at_300_°C_where_the_cycles_give_no_growth": {"left_on_each_nm2": {"Al*": 14, "CCC*": 2.6, "(CH3)3CN*": 1.2, "N*": 0.55}, "most_limiting_step": "The face is still slowly filling with C, of which the doses remove less than they bring."}}, "optB88-vdW": {"outcomes": {"50 °C": "no growth of Al3Ta, with solid AlN favoured", "75 to 100 °C": "no growth of Al3Ta, with solid TaC favoured", "125 to 300 °C": "no growth of Al3Ta, with solid AlN favoured", "350 °C": "no growth of Al3Ta, with solid Al4C3 favoured; the co-reactant by itself, from the clean face, goes on depositing its own metal", "375 °C": "no growth of Al3Ta, with solid Al4C3 favoured; the co-reactant by itself, from the clean face, goes on depositing its own metal; the precursor by itself deposits more if its residues can form TaN", "400 °C": "the cycles deposit an excess of the co-reactant's metal, with solid C favoured; the co-reactant by itself, from the clean face, goes on depositing its own metal; the precursor by itself deposits more if its residues can form TaN", "425 to 500 °C": "the cycles deposit an excess of the co-reactant's metal, with solid C favoured; the co-reactant by itself, from the clean face, goes on depositing its own metal", "525 to 625 °C": "the cycles deposit an excess of the co-reactant's metal, with solid C favoured; the co-reactant by itself, from the clean face, goes on depositing its own metal; the precursor by itself deposits more if its residues can form TaN", "650 °C": "unlimited growth, off the film's composition, with solid Al4C3 favoured; the co-reactant by itself, from the clean face, goes on depositing its own metal; the precursor by itself deposits more if its residues can form TaN"}, "°C": [100, 150, 200, 250, 300, 350, 400], "Ta in a cycle": [0, 0, 0, 0, 0.0066, 0, 0], "Al in a cycle": [0, -0.0051, 0, 0.0057, 0.27, 2.8], "Ta from the precursor alone, with no sink for its carbon": [0, 0, 0, 0.007, 0.012, 0.028, 0.14], "the same if its residues can form solids": [0, 0, 0, 0.007, 0.014, 0.12, 0.36], "Ta from the precursor alone, if its residues can form solids, and its carbon graphite, with no barrier": [0, 0, 0, 0.007, 0.014, 0.14, 1.5], "atoms from Al(CH3)3 alone, in one dose after a long exposure of the clean face": [0, 0, 0, -0.046, 0, 0.28, 2.8], "still_changing_in_the_last_cycle": "275, 325 to 350 and 650 °C", "where_the_film_loses_almost_only_Al,_which_can't_last": "150 to 175 °C", "C left in broken ligands by its first dose": [0, 0.074, 0.24, 0.025, 0.085], "at_375_°C_where_the_cycles_give_no_growth": {"left_on_each_nm2": {"Al*": 17, "CCC*": 5.3}, "most_limiting_step": "The face is still slowly filling with C, of which the doses remove less than they bring."}}, "RPBE": {"outcomes": {"50 to 275 °C": "no growth of Al3Ta", "300 to 325 °C": "no growth of Al3Ta; the co-reactant by itself, from the clean face, goes on depositing its own metal", "350 to 650 °C": "the cycles deposit an excess of the co-reactant's metal; the co-reactant by itself, from the clean face, goes on depositing its own metal"}, "°C": [100, 150, 200, 250, 300, 350, 400], "Ta in a cycle": [0, 0, 0, 0, 0, 0, 0], "Al in a cycle": [0, 0, 0, 0, 0.27, 2.9, 9.9], "Ta from the precursor alone, with no sink for its carbon": [0, 0, 0, 0, 0, 0, 0], "Ta from the precursor alone, if its residues can form solids, and its carbon graphite, with no barrier": [0, 0, 0, 0, 0, 0, 0], "atoms from Al(CH3)3 alone, in one dose after a long exposure of the clean face": [0, 0, 0, 0, 0.27, 2.9, 9.9], "C left in broken ligands by its first dose": [0, 0, 0, 0, 0, 0, 0], "at_325_°C_where_the_cycles_give_no_growth": {"left_on_each_nm2": {"Al*": 15}}}}, "one_simulated_cycle": {"about": "Cycle 100 of rev-vdW-DF2's simulation at 400 °C, on each nm². Only the largest amounts are given.", "doses": [{"dose": "Ta((CH3)3CN)(N(CH3)2)3", "gases_given_off_less_taken_up": {}, "left_after_its_purge": {"Al*": 17, "CCC*": 5.4}, "change_in_solids": {}}, {"dose": "Al(CH3)3", "gases_given_off_less_taken_up": {"CH3(g)": 11, "Al(CH3)3(g)": -3.6}, "left_after_its_purge": {"Al*": 17, "CCC*": 5.4}, "change_in_solids": {"Al(s)": 3.6}}, {"dose": "H2", "gases_given_off_less_taken_up": {}, "left_after_its_purge": {"Al*": 17, "CCC*": 5.4}, "change_in_solids": {}}]}, "simulated_window_up_to_400_°C": {"rev-vdW-DF2": "none", "r²SCAN+rVV10": "none", "optB88-vdW": "none", "RPBE": "none", "agreement": "No functional has one.", "rev-vdW-DF2, if every adsorbate crowds every other": "none"}}